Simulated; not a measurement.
{"formula": "Bi2TiO5", "space_group": "C2/c", "property": "relaxed structure and formation energy", "method": {"name": "r²SCAN", "program": "dft", "known_error": "On oxides and halides in our tests, it missed measured formation enthalpies by 0.07 eV per atom and volumes by 1% on average. Its competing phases and elements may have used one too. Put on one zero, their energies agreed within 0.13 meV per atom in nine of ten, but about one magnetic run in fifty ended in another state."}, "notes": ["The values with spin–orbit coupling rest on a further run, with no atom moved. All the others leave it out. In our tests on four compounds of Pb, formation energies lay 0.12 eV per atom below measured enthalpies on average without the coupling, and 0.03 below with it.", "The hull is built from a list of measured and predicted phases of these elements, in the same method. Most of those were relaxed by a learned potential and then loosely by DFT, which in a few left the potential's cell as it was.", "In our tests the cohesive energies of 22 transition metals missed by 0.4 eV per atom on average, and a compound carries its elements' errors in proportion.", "Without spin–orbit coupling, which lowers free atoms of Tl, Pb, Bi and Po, the cohesive energy is too high.", "A label such as Bi1 counts that element's sites, in the structure's order.", "The formation energy is relative to rhombohedral Bi, ω-Ti (lower in r²SCAN than its usual form) and O₂ molecules.", "With spin–orbit coupling a gap in r²SCAN is usually too narrow, so it needn't be nearer the real one than the gap without."], "caution": "Some of these results are doubtful; see the notes after them.", "structure": {"cell": {"a": 15.496, "b": 7.075, "c": 11.211, "beta": 122.57}, "sites": [["Bi", "8f", 0.0436, 0.2432, 0.4905], ["Bi", "8f", 0.1399, 0.1186, 0.845], ["Ti", "8f", 0.1855, 0.4034, 0.3132], ["O", "8f", 0.0255, 0.0943, 0.9123], ["O", "8f", 0.0891, 0.5156, 0.1498], ["O", "8f", 0.1258, 0.188, 0.3228], ["O", "8f", 0.1924, 0.1357, 0.6713], ["O", "8f", 0.2101, 0.4428, 0.9583]], "relaxed_in": "r²SCAN", "before_relaxation": {"source": "a calculated one from the Alexandria database", "space_group": "C2/c", "cell": {"a": 15.801, "b": 7.153, "c": 11.216, "beta": 122.64}, "sites": [["Bi", "8f", 0.042, 0.2477, 0.4865], ["Bi", "8f", 0.1391, 0.1197, 0.8441], ["Ti", "8f", 0.1872, 0.3993, 0.309], ["O", "8f", 0.0193, 0.1004, 0.9039], ["O", "8f", 0.0892, 0.498, 0.1382], ["O", "8f", 0.1267, 0.1917, 0.3261], ["O", "8f", 0.1927, 0.1473, 0.6765], ["O", "8f", 0.2102, 0.4368, 0.9478]]}}, "values": {"formation_energy_eV_per_atom": -2.02, "energy_above_hull_meV_per_atom": 62, "cohesive_energy_eV_per_atom": 4.95, "band_gap_eV": 3.37, "gap_is_direct": false, "least_direct_gap_eV": 3.41, "density_g_per_cm3": 7.0, "volume_Å3_per_atom": 16.18, "magnetic_order": "none", "formation_energy_with_spin_orbit_eV_per_atom": -1.898, "band_gap_with_spin_orbit_eV": 2.92, "least_direct_gap_with_spin_orbit_eV": 2.96, "dimensions_of_bonding": 3, "is_polar": false, "nearest_neighbours_Å": {"Ti–O": 1.81, "Bi–O": 2.17}, "neighbours": {"Bi1": "6 O at 2.17 to 2.81 Å [1 more O at 3.07 Å]", "Bi2": "6 O at 2.18 to 2.64 Å", "Ti": "4 O (1 at 1.81, 2 at 1.82 and 1 at 1.83 Å) [TiO₄ tetrahedron, angles 105 to 114°]", "O1": "4 Bi at 2.17 to 2.64 Å", "O2, O3 and O5": "1 Ti at 1.81 to 1.82 Å and 2 Bi (1 at 2.18 to 2.29 and 1 at 2.56 to 2.81 Å)", "O4": "1 Ti at 1.83 Å and 2 Bi at 2.23 and 2.49 Å"}, "shortest_distances_of_other_pairs_Å": {"Bi–Ti": 3.51, "Bi–Bi": 3.52}, "lowest_mixture_of_other_formulas": [{"formula": "Bi4Ti3O12", "space_group": "Aea2", "share_of_atoms": 0.742, "formation_energy_eV_per_atom": -2.29, "structure_is_from": "the Materials Project"}, {"formula": "Bi12TiO20", "space_group": "I23", "share_of_atoms": 0.258, "formation_energy_eV_per_atom": -1.485, "structure_is_from": "the Materials Project"}], "energy_above_that_mixture_meV_per_atom": 62}, "notes_on_the_results": {"notes": ["DFT reaches this structure both by itself and after a learned potential has taken the relaxation's first steps. No distortion of lower symmetry was looked for, except any that an order of spins or orbitals brings, so the crystal may be unstable against one.", "Through its 6 O, each Bi shares edges with 4 Bi, and corners with 2 Bi (Bi–O–Bi 108 to 144°) and 4 Ti. Through its 4 O, Ti shares corners with 8 Bi.", "Another structure of this formula, one from the Materials Project in space group Cmc2_1, lies 49 meV per atom below the crystal. That structure has a formation energy of −2.069 eV per atom and 15.5 Å³ per atom, and is listed with 16 atoms in its primitive cell. On its own mesh of k-points, that structure's gap is 3.1 eV in r²SCAN.", "No moments survive from a start with parallel spins.", "The band gap is indirect, from the zone-boundary point k = (0.5, 0.5, −0.5) to a point near k = (0.33, 0.33, 0.33). At their nearest, the two edges' k-points lie 0.22 Å⁻¹ apart. The least direct gap lies at a point near k = (0.42, 0.4, −0.64). Here k is in the reciprocal axes of the conventional cell.", "Its band edges weren't searched for again with spin–orbit coupling, so its gap with that may be too wide.", "Without spin–orbit coupling, a wide gap in r²SCAN of an oxide of Bi is typically within about 10% of the measured edge of absorption."]}, "run_times": {"relaxation_and_ground_state": ["The learned potential PET-MAD, first guess at the structure, which DFT may not use (32 atoms): 19 s on 4 vCPUs (AMD EPYC).", "r²SCAN single point, 3 runs (32 atoms): from 12 s (24 k-points, spin-polarised) to 18 s (100 k-points) on 16 vCPUs (AMD EPYC), summing to 42 s.", "r²SCAN single point (32 atoms, 12 k-points): 15 s on 4 vCPUs (AMD EPYC).", "r²SCAN relaxation, 2 runs (32 atoms): 15 s (24 k-points, 6 steps) and 16 s (12 k-points, 8 steps) on 16 vCPUs (AMD EPYC).", "r²SCAN single point with band energies, 2 runs (32 atoms, 24 k-points): 19 s (bands at 52 k-points) and 23 s (bands at 65 k-points) on 16 vCPUs (AMD EPYC).", "r²SCAN+SOC single point with band energies (32 atoms, 12 k-points, bands at 12 k-points): 29 s on 16 vCPUs (AMD EPYC).", "Together these used 41 vCPU-minutes."]}}